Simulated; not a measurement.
{"formula": "CaCu2Ga2", "space_group": "P4/nmm", "property": "optical response and colour of a metal", "method": {"name": "r²SCAN", "program": "dft", "known_error": "In our tests on 21 metals, its reflectance near 633 nm missed the measured one by 4 percentage points in the median, but by 19 to 28 in copper, TiN and AuAl₂, and in an earlier test by 38 in VN."}, "notes": ["The spectrum is that of independent particles, without local fields or spin–orbit coupling. The free electrons' damping isn't calculated, but taken as 0.1 eV. The transitions between bands are smeared by 0.1 eV, and their lifetimes, which would smooth peaks and dips, are left out.", "A reflectance is a flat surface's at normal incidence, and the colour is that of its mirror reflection in daylight. They and ε are means over polarisations. The film is free-standing and has that mean ε, and the sunlight is AM1.5G. The sphere is far smaller than the wavelength, and a value for a range is a mean over photon energy. The dip is the lowest clear local minimum from 390 to 750 nm, and its place is only rough.", "r²SCAN puts the filled d bands of Cu too high, so any transitions from them begin too low, in a true metal by some tenths of an eV.", "The lowest plasmon is taken as the first energy at which ε₁ rises through zero with an ε₂ under 2, or under 5 if that zero is sharp. The strongest peak of energy loss can lie far higher. Over 8 eV ε₁ often grazes zero, so the plasmon can be many eV wide, and another zero could have counted. Its energy hasn't been tested against measurement."], "structure": {"origin_choice": 2, "cell": {"a": 4.145, "c": 10.137}, "sites": [["Ca", "2c", 0.25, 0.25, 0.2482], ["Cu", "2a", 0.75, 0.25, 0], ["Cu", "2c", 0.25, 0.25, 0.6343], ["Ga", "2b", 0.75, 0.25, 0.5], ["Ga", "2c", 0.25, 0.25, 0.8751]], "relaxed_in": "r²SCAN", "starting_structure": "a calculated one from the Alexandria database"}, "values": {"unscreened_plasma_energy_of_free_electrons_eV": 5.98, "least_unscreened_plasma_energy_over_polarisations_eV": 4.48, "polarisation_of_plasmon_and_onset": "across c", "lowest_plasmon_eV": 13.2, "interband_onset_eV": null, "reflectance_percent": {"450 nm": 68, "550 nm": 76, "633 nm": 75, "650 nm": 74}, "permittivity_at_633_nm": {"ε1": -17, "ε2": 16}, "dip_in_reflectance": {"wavelength_nm": 700, "reflectance_percent": 72}, "interband_ε2": {"0.5 eV": 86, "0.75 eV": 42, "1 eV": 31, "1.25 eV": 22, "1.5 eV": 21, "2 eV": 14, "3 eV": 4.6, "5 eV": 6.4}, "plasmonic_quality_−ε1/ε2_at_633_nm": 1.1, "colour_CIELAB": {"L*": 89, "a*": -2, "b*": 6, "C*": 7}, "sunlight_absorbed_by_an_opaque_piece_percent": 25, "daylight_through_a_10_nm_film_percent": 32, "width_of_hyperbolic_range_eV": 0.0, "absorption_of_a_small_sphere_in_water_um2_per_um3": {"400 to 700 nm": 28, "700 to 1350 nm": 3.7}, "mean_interband_ε2_from_800_to_2500_nm": 36}, "ground_state": {"method": "r²SCAN", "program": "dft", "energy_above_hull_meV_per_atom": 22, "magnetic_order": "none"}, "notes_on_the_results": {"notes": ["The free electrons' plasma energy is 5.98 eV (6.6 across c and 4.5 along c). The plasmon is given for light polarised across c, where the crystal conducts best. That polarisation's ε₁ first rises through zero at 3.74 eV, but with an ε₂ of 5.8 that is too damped to count as a plasmon. The lowest zero that is sharp, or has little loss, is the plasmon at 13.20 eV. By axis, the lowest plasmons are: none under 8 eV (a zero at 3.74 eV is too damped) across c and 3.27 eV along c.", "Up to 8 eV, the mean ε₂ of the transitions between bands has a local peak of 8.7 at 4.3 eV. For light polarised across c, the ε₂ of the transitions between bands is already over 1 at 0.3 eV, the lowest energy that is looked at, so no onset is given. A clear window, in which it stays under 1 just above the plasmon, is looked for only where the plasmon lies under 5 eV.", "Between 0.5 and 5 eV, a small sphere of it in water absorbs with its most prominent peak at 3.04 eV, where its cross-section for each volume is 72 μm² per μm³ and ε is −2.7 + 3.0i for the polarisation that absorbs most. The sphere's plasmon needs ε₁ near −3.5 and a small ε₂.", "From 3.82 eV to 4.35 eV, ε₁ is negative for one polarisation and positive for another, and that is the widest of several such stretches. But to count as hyperbolic it has to be larger in size than ε₂ in both, and no such range is 0.05 eV wide. Within that stretch it comes nearest at 4.24 eV, where ε is −0.62 + 7.8i across c and 0.86 + 10i along c."]}, "run_times": {"this_property": ["r²SCAN single point with independent-particle optics (10 atoms, 384 k-points, 62 empty bands, k·p interpolation between the k-points): 21 min on 4 vCPUs (Intel Xeon 6975P-C)."]}}